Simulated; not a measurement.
{"formula": "(C4H4N2)(C6H2O2F4)", "space_group": "P-1", "property": "band gap under pressure", "method": {"name": "r²SCAN+rVV10, from cells of slightly less and more volume with the shape and atoms relaxed, at 0 K", "program": "dft", "known_error": "In our tests of r²SCAN on nine mostly stiff crystals without moments, the gap's dE/d ln V was on average 1.0 eV from the measured one and its dE/dP 7 meV per GPa, though a soft crystal's error per GPa can be many times that."}, "notes": ["Its molecules, chains or layers are only weakly bound to one another, so the modulus, and any slope per GPa, is rough."], "caution": "Some of these results are doubtful; see the notes after them.", "structure": {"cell": {"a": 3.506, "b": 7.533, "c": 9.324, "alpha": 87.4, "beta": 85.11, "gamma": 77.41}, "sites": [["C", "2i", 0.025, 0.3402, 0.4325], ["C", "2i", 0.1061, 0.6428, 0.4236], ["C", "2i", 0.1381, 0.4822, 0.3505], ["C", "2i", 0.3252, 0.1606, 0.943], ["C", "2i", 0.4003, 0.0024, 0.8649], ["H", "2i", 0.1835, 0.2908, 0.8971], ["H", "2i", 0.3174, 0.3475, 0.1716], ["H", "2i", 0.3209, 0.0041, 0.7552], ["O", "2i", 0.2736, 0.4738, 0.2116], ["N", "2i", 0.4253, 0.1572, 0.0782], ["F", "2i", 0.0368, 0.1816, 0.3696], ["F", "2i", 0.213, 0.7857, 0.3526]], "relaxed_in": "r²SCAN+rVV10", "starting_structure": "a measured one from the Crystallography Open Database"}, "values": {"gap_slope_with_pressure_meV_per_GPa": -28.7, "gap_slope_with_log_volume_eV": 0.42, "least_direct_gap_slope_with_log_volume_eV": -0.15, "hydrostatic_bulk_modulus_GPa": 14.6}, "ground_state": {"method": "r²SCAN+rVV10", "program": "dft", "energy_above_hull_meV_per_atom": 352, "band_gap_eV": 1.8, "magnetic_order": "none"}, "notes_on_the_results": {"notes": ["With 2% less and more volume (steps of 0.02 in ln V), and the shape and atoms relaxed, the pressure changes by +0.32 and −0.26 GPa, which is a bulk modulus of 14.6 GPa. Each 1% of volume changes a by 0.52%, b by 0.29% and c by 0.20%, and the angles too.", "The r²SCAN+rVV10 gap changes by −9 meV when squeezed and by +8 meV when stretched, so dE/d ln V is 0.42 eV and dE/dP is −28.7 meV per GPa.", "The least direct gap changes by +3 meV when squeezed and by −3 meV when stretched, so its dE/d ln V is −0.15 eV and its dE/dP is 10.2 meV per GPa.", "A slope of under 1 eV in the volume is within the method's error, so even its sign is unsure.", "The remaining notes are on the crystal's structure and ground state.", "Its volume ends 8% smaller than in the measured structure from which it began. The calculation leaves out thermal and zero-point expansion.", "In our tests on crystals of molecules, so narrow a gap in r²SCAN+rVV10 was typically 25 to 40% narrower than HSE06's, which may itself be too narrow."]}, "run_times": {"this_property": ["r²SCAN+rVV10 relaxation in a fixed cell, 11 runs (24 atoms, 176 k-points): from 13 s (2 steps) to 44 s (7 steps) on 16 vCPUs (Intel Xeon), summing to 5.4 min.", "r²SCAN+rVV10 single point with band energies, 3 runs (24 atoms, 48 k-points, bands at 74 k-points): 10 to 12 s each on 16 vCPUs (Intel Xeon), summing to 32 s.", "Together these used 94 vCPU-minutes."]}}